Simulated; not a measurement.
{"series": "Aluminides of one structure (CsCl type) with 50% Al", "what_changes": "the metal", "about": "These values are gathered from the members' own records, and the series may have further members that aren't given here. A pair of members is compared in the methods that have both. The methods disagree on it if two put it in opposite orders, each by more than any stated margin, and it's otherwise too close to tell if one is within that margin. Signs are counted likewise. A percentage is null where the mean size is within the margin. Agreement between methods doesn't show that they're right.", "quantities": [{"quantity": "the mean ρλ at 295 K, in 1e-16 Ω m²", "methods_and_checks": ["Plane-wave PAW DFT in our DFT code, on perfect crystals, each at its functional's own 0 K lattice."], "members": [{"member": "Cu (fcc), as the reference", "r²SCAN": 6.57, "PBEsol": 6.52, "RPBE": 6.92, "r²SCAN with spin–orbit coupling": 6.58, "LAK": 6.59, "TASK": 6.57, "HSE06": 6.58, "r²SCAN in VASP": 6.57}, {"member": "CoAl (CsCl type)"}, {"member": "IrAl (CsCl type)", "r²SCAN": 24.0, "PBEsol": 22.8, "RPBE": 22.9, "r²SCAN with spin–orbit coupling": 25.4, "LAK": 26.5, "TASK": 24.2, "HSE06": 26.9}, {"member": "NiAl (CsCl type)", "r²SCAN": 7.29, "PBEsol": 7.25, "RPBE": 7.51, "r²SCAN with spin–orbit coupling": 7.28, "LAK": 7.3, "TASK": 7.34, "HSE06": 7.26, "r²SCAN in VASP": 7.28}, {"member": "OsAl (CsCl type)", "note": "In HSE06 the program warned of a possible lower state, with a gap or unpaired spins, though true metals can get that warning too. A search of the primitive cell found none.", "r²SCAN": 5.58, "PBEsol": 5.51, "RPBE": 5.69, "r²SCAN with spin–orbit coupling": 6.09, "LAK": 5.65, "TASK": 5.58, "HSE06": 5.62}, {"member": "RhAl (CsCl type)", "r²SCAN": 17.3, "PBEsol": 16.9, "RPBE": 17.1, "r²SCAN with spin–orbit coupling": 17.4, "LAK": 18.0, "TASK": 16.8, "HSE06": 18.6}, {"member": "RuAl (CsCl type)", "note": "In HSE06 the program warned of a possible lower state, with a gap or unpaired spins, though true metals can get that warning too. A search of the primitive cell found one 0.98 meV an atom lower, with moments of up to 0.17 µB. All other HSE06 values here are of the higher state. In HSE06 the lower one's mean ρλ is 6.1e-16 Ω m², or 1.05 times the higher one's. Hybrids tend to overstate metals' magnetism, and no finer mesh was tried, so the real crystal may have no such state.", "r²SCAN": 5.57, "PBEsol": 5.53, "RPBE": 5.72, "r²SCAN with spin–orbit coupling": 5.71, "LAK": 5.58, "TASK": 5.55, "HSE06": 5.8, "r²SCAN in VASP": 5.58}, {"member": "ScAl (CsCl type)", "r²SCAN": 19.7, "PBEsol": 19.9, "RPBE": 19.6, "r²SCAN with spin–orbit coupling": 19.6, "LAK": 20.1, "TASK": 21.2, "HSE06": 19.6}]}, {"quantity": "the bulk's mean phonon-limited resistivity at 295 K, in µΩ cm", "methods_and_checks": [{"for": ["Cu (fcc), as the reference"], "about": "Plane-wave PAW DFT in our DFT code, on perfect crystals, each at its functional's own 0 K lattice. The linearised Boltzmann equation was solved with harmonic phonons and their couplings from density-functional perturbation theory. It leaves out thermal expansion, anharmonicity, defects, and scattering by other electrons or by spins. A mean resistivity is that of the mean conductivity. A mean free path is the Fermi surface's ρλ over the resistivity, unless it's weighted by the current. This method passed its lab check on elemental metals. At room temperature the main method differed from the measured phonon-limited resistivities of 7 nonmagnetic cubic metals by 8% on average (6 too low), and gave no value for one hexagonal one. In the one magnet, whose scattering by spins it leaves out, it was 55% too low. It differed from less certain values for Ru by 13% on average (all too low)."}, {"for": ["CoAl (CsCl type)", "IrAl (CsCl type)", "NiAl (CsCl type)", "OsAl (CsCl type)", "RhAl (CsCl type)", "RuAl (CsCl type)", "ScAl (CsCl type)"], "about": "Plane-wave PAW DFT in our DFT code, on perfect crystals, each at its functional's own 0 K lattice. The linearised Boltzmann equation was solved with harmonic phonons and their couplings from density-functional perturbation theory. It leaves out thermal expansion, anharmonicity, defects, and scattering by other electrons or by spins. A mean resistivity is that of the mean conductivity. A mean free path is the Fermi surface's ρλ over the resistivity, unless it's weighted by the current. This method missed its lab check. At room temperature the main method differed from the measured phonon-limited resistivities of 10 compounds by a factor of 1.6 on average (7 too low). Studies of one compound can differ by 70%. It differed from 16 less certain values, most of which include defects' resistance, by a factor of 1.9 on average (15 too low)."}], "members": [{"member": "Cu (fcc), as the reference", "r²SCAN": 1.66, "PBEsol": 1.62, "RPBE": 1.87}, {"member": "CoAl (CsCl type)"}, {"member": "IrAl (CsCl type)", "r²SCAN": 3.15, "PBEsol": 3.23, "RPBE": 3.63, "r²SCAN with spin–orbit coupling": 4.37}, {"member": "NiAl (CsCl type)", "r²SCAN": 5.29, "PBEsol": 5.34, "RPBE": 6.0}, {"member": "OsAl (CsCl type)", "r²SCAN": 6.45, "PBEsol": 6.17, "RPBE": 6.98, "r²SCAN with spin–orbit coupling": 7.75}, {"member": "RhAl (CsCl type)", "r²SCAN": 4.09, "PBEsol": 4.23, "RPBE": 4.89, "r²SCAN with spin–orbit coupling": 4.19}, {"member": "RuAl (CsCl type)", "r²SCAN": 6.68, "PBEsol": 6.45, "RPBE": 7.25, "r²SCAN with spin–orbit coupling": 6.94}, {"member": "ScAl (CsCl type)", "r²SCAN": 14.5, "PBEsol": 15.3, "RPBE": 16.8}]}, {"quantity": "the mean resistivity of a 10 nm square line with diffuse walls at 295 K, in µΩ cm", "methods_and_checks": ["Plane-wave PAW DFT in our DFT code, on perfect crystals, each at its functional's own 0 K lattice. Each film or square line is a flawless single crystal at 295 K, with the bulk's bands, and with walls that are assumed to scatter every electron diffusely. Grain boundaries, liners, surface states and confinement are left out, so the narrowest widths only show that model's limit. It's solved in the relaxation-time approximation, in which each state takes the transport time of the nearest patch of the Fermi surface in the bulk's full Boltzmann solution for scattering by phonons. A mean is over 192 evenly spread orientations, as for long grains in series. This model passed its lab check on elemental metals' films. With diffuse faces the main method differed from 16 measured rises in resistivity of thin single-crystal films, of 6 elemental metals and nearly all from one laboratory, by 39% on average (12 too low), where our limit for passing is 50%, and gave about half of the one magnet's. It differed from 12 less certain values by a factor of 1.5 on average. An earlier study of this model missed a stricter limit on more films. Lines are unchecked. No compound has a firm check."], "members": [{"member": "Cu (fcc), as the reference", "r²SCAN": 8.12, "PBEsol": 8.03, "RPBE": 8.68}, {"member": "CoAl (CsCl type)"}, {"member": "IrAl (CsCl type)", "r²SCAN": 29.9, "PBEsol": 28.7, "RPBE": 29.4, "r²SCAN with spin–orbit coupling": 32.8}, {"member": "NiAl (CsCl type)", "r²SCAN": 13.4, "PBEsol": 13.4, "RPBE": 14.3}, {"member": "OsAl (CsCl type)", "r²SCAN": 12.0, "PBEsol": 11.7, "RPBE": 12.6, "r²SCAN with spin–orbit coupling": 13.6}, {"member": "RhAl (CsCl type)", "r²SCAN": 22.4, "PBEsol": 22.2, "RPBE": 23.2, "r²SCAN with spin–orbit coupling": 22.6}, {"member": "RuAl (CsCl type)", "r²SCAN": 12.3, "PBEsol": 12.0, "RPBE": 12.9, "r²SCAN with spin–orbit coupling": 12.7}, {"member": "ScAl (CsCl type)", "r²SCAN": 33.3, "PBEsol": 34.5, "RPBE": 35.6}]}]}